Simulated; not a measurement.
{"formula": "Y2FePt9", "space_group": "P4/mmm", "property": "magnetocrystalline anisotropy and orbital moments", "method": {"name": "r²SCAN with spin–orbit coupling, in the projected form, by second variation, summed by tetrahedra", "program": "dft", "known_error": "On 20 ferromagnetic metals in our tests, given their measured structures and orders, it had the measured easy direction for 16 and the anisotropy constant within a factor of two for 10, but another order can reverse its sign. r²SCAN has no unique form for spins that can tilt. On 60 random magnets with small cells, in the DFT code but with smearing, older PAW data and coarser k-meshes, the spin–orbit part in its multicollinear form, which we trust less, differed from the projected form's by a median of 21%, and had the other sign for 6. In the projected form, second variation came within 10% of self-consistent runs for 56 of the 58 of those that had both."}, "notes": ["With so heavy an element, second variation can be a third off a self-consistent result.", "The anisotropy is for 0 K, and includes the dipolar energy. We haven't tested the orbital moments against measurements.", "An element's sites are numbered as they come in the structure.", "The remaining notes are on the crystal's structure and ground state.", "r²SCAN puts the magnetic metals Cr, Fe and Co too low in energy beside many of their compounds, so one that has been made can seem unstable, most of all where that element is among its competing phases.", "r²SCAN can give a metal moments that are too large, or that the real one lacks, and can choose the wrong order."], "values": {"anisotropy_constant_MJ_per_m3": -2.41, "anisotropy_energy_meV_per_magnetic_atom": -3.0, "easy_plane_at_right_angles_to": "c", "direction_is_clear_of_the_k_point_error": true, "field_that_turns_it_out_of_the_plane_T": 20, "spin_magnetisation_T": 0.3, "orbital_moments_μB": {"spins along c": {"Fe": 0.07, "Pt1": 0.062, "Pt2": 0.009, "Pt3": 0.014, "Pt4": 0.065}, "spins along a": {"Fe": 0.053, "Pt1": 0.051, "Pt2": 0.01, "Pt3": 0.016, "Pt4": 0.065}}}, "structure": {"cell": {"a": 4.042, "c": 12.03}, "sites": [["Y", "2g", 0, 0, 0.3278], ["Fe", "1a", 0, 0, 0], ["Pt", "1c", 0.5, 0.5, 0], ["Pt", "2e", 0, 0.5, 0.5], ["Pt", "2h", 0.5, 0.5, 0.3263], ["Pt", "4i", 0, 0.5, 0.1515]], "relaxed_in": "r²SCAN", "starting_structure": "a calculated one from the Alexandria database"}, "ground_state": {"method": "r²SCAN", "program": "dft", "energy_above_hull_meV_per_atom": 17, "magnetic_order": "ferromagnetic"}, "notes_on_the_results": {"notes": ["Spin–orbit coupling is added to the collinear state by second variation. In r²SCAN the spin moments within atomic spheres are Fe 3.64, Pt1 0.33, Pt2 0.04, Pt3 0.07, Pt4 0.28 μB. The magnetic atoms are taken to be those of Fe.", "The spins lie in the plane at right angles to c. Along c they cost 2.95 meV per magnetic atom more, so K = −2.41 MJ/m³, to within about 0.09 from the k-points and how they are summed.", "In meV per magnetic atom, the energy along a less that along c is made of −2.93 from spin–orbit coupling in second variation with smearing, +0.05 from removing the smearing and −0.07 from the dipolar fields between the atoms (without a sample's shape). Half the change in each element's spin–orbit energy is Y −0.06, Fe +0.25, Pt −3.08. That splits what two elements cause together equally between them, and would add up to the first part if second order were exact.", "Orbital moments are means over a site's atoms, projected on orthogonalised (Löwdin) atomic orbitals, in second variation, and positive where parallel to the atom's spin.", "As a magnet it has no easy axis, and so no magnetic hardness.", "The dipolar part is summed over the spin density of the run without spin–orbit coupling. It leaves out each atom's field on itself, taking an atom to be all the points that lie nearest to it.", "In its projected form, r²SCAN sees the spin density only along the direction that is being tested, so a tilt of the spins away from that direction has no exchange field.", "The finest k-mesh has 6,561 points. The directions' energies are summed on it by tetrahedra, which have no smearing but converge more slowly with the k-mesh. The density, the spin and orbital moments and the elements' shares have a Gaussian smearing of 0.1 eV. The PAW data and the cutoff, of 627 eV, are the defaults of the DFT code."]}, "run_times": {"this_property": ["r²SCAN single point (12 atoms, 243 k-points, spin-polarised): 45 s on 4 vCPUs (Intel Xeon).", "NumPy and SciPy, dipolar sum over the spin density: 13 s on 4 vCPUs (Intel Xeon).", "r²SCAN single point with force-theorem magnetic anisotropy, continued from the converged state, 2 runs (12 atoms, 243 k-points, spin-polarised): 7.6 min (1,944-point k-mesh for the non-self-consistent bands) and 15 min (6,561-point k-mesh for the non-self-consistent bands) on 4 vCPUs (Intel Xeon).", "Together these used 95 vCPU-minutes."]}}